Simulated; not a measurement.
{"title": "On bare CuO(111), BF₃ converts the oxide: one Cu atom leaves with F ligands, and the rest of the reagent stays", "sort": "conversion", "process": "A model of a step in thermal atomic layer etching. Materials and reagents are varied systematically, so this pair needn't be a known or workable etch.", "surface": "bare CuO(111). The reacting atom is one of the top Cu atoms, chosen for its low coordination. It starts with 3 O as neighbours.", "notation": "Each energy is that of its equation's right side less the left, so it's negative where energy is released. What isn't in square brackets is a gas.", "series": [{"series": "On oxides, BF₃ converts the oxide: a metal atom leaves with F ligands, and the rest of the reagent stays", "what_changes": "the surface", "here": "bare CuO(111)"}, {"series": "On bare CuO(111), a reagent converts the oxide: one Cu atom leaves with F ligands, and the rest of the reagent stays", "what_changes": "the reagent", "here": "BF₃"}], "method": {"slab": "The slab was cut from the crystal, at r²SCAN+rVV10's lattice, as a stoichiometric and nonpolar one whose ending the learned potential PET-MAD chose. Both its sides were relaxed in r²SCAN+rVV10 before its lowest atoms were held. Its ions start in high spin, in an antiferromagnetic order. The searches for lower electronic states keep that order, and no Hubbard U is used. For this record DFT relaxed all but the 32 held atoms of the slab's 128 (Cu₆₄O₆₄), in a periodic cell of 11.49 by 12.90 Å at 111° (1.39 nm²) that is 27.5 Å high.", "dft": "Plane-wave PAW DFT in our DFT code, with a cutoff of 570 eV (around which the plane waves fade out), a 2×2 mesh of k-points shifted from Γ by 0.5 and 0.5 of a step, Gaussian smearing of 0.02 eV and a dipole correction. Each gas is one molecule in a box, at the same cutoff. Structures were converged on r²SCAN+rVV10's own forces, to 0.03 eV/Å unless a doubt says otherwise, by our optimiser, in which a learned potential only chooses the next point. Each energy is then a single point with a search for lower electronic states, magnetic ones included. The values in HSE06-D3(BJ), rev-vdW-DF2 and RPBE are such single points on r²SCAN+rVV10's structures, and not those methods' own minima or saddles. RPBE has no dispersion term, so can put a state that dispersion binds, as it does a large adsorbed molecule, far too high.", "search": "Each changed surface was searched with the potential PET-MAD-S 1.6, learned from r²SCAN without spin, with D3(BJ) added, in 432 relaxations from random starts, short hot dynamics, ligands placed anew and hops of anions. The lowest forms were then annealed and ranked again by a second learned potential, for further starts. Only forms in which every ligand is whole and bonded to some metal atom or the new centre, and no other metal atom has moved by over 1.6 Å, were counted. Those counts include a deeper search, from new starts and with more moves of anions, for the surface with 1 B in place of its Cu atom, and 1 F adsorbed. Molecules' shapes and spins were searched with the learned potential OrbMol-v2. DFT relaxed the lowest one or few of each, and its own lowest is given. A lower form may exist."}, "known_errors": ["This sort of step hasn't been checked against measurements on surfaces.", "A search with twice the effort and another seed led DFT to a form of one of the changed surfaces over 0.1 eV lower in 11 of 46 repeated cases (by up to 1.33 eV). Those repeats were made without any deeper search. On halides, slabs with 1.5 to 2.1 times the atoms changed 12 cases' energies by 0.076 eV on average (2.1% of their mean size), and by at most 0.22. VASP, on the same structures and where it found the same total moments, changed 26 cases' energies by 0.035 eV on average (1.3% of their mean size), and by at most 0.18. A finer k-mesh changed 24 cases' energies by 0.007 eV on average (0.2% of their mean size), and by at most 0.08.", "With two or more ligands on the atom, one search alone can miss a far lower form. ", "Molecules and crystals passed our check of the changes between like cases, against measured or tabulated enthalpies, which include the vibrations that these energies lack. r²SCAN+rVV10's mean errors, with their shares of the enthalpies' mean size, were 0.17 eV (5%) for 19 sublimations of halides, 0.10 eV (9%) for 13 gaseous dimers and adducts, 0.31 eV (33%) for 9 gas reactions that each exchange two to four F for Cl (half of it from InF₃ alone) and 0.33 eV (35%) for 4 reactions that form gaseous acetylacetonates. In the first two groups its values mostly lie above the enthalpies. On r²SCAN+rVV10's structures the four shares were 4, 8, 50 and 52% in HSE06-D3(BJ); 11, 10, 39 and 46% in rev-vdW-DF2; 43, 42, 41 and 53% in RPBE; 4, 5, 35 and 24% in ωB97M-V.", "Energies are electronic ones, extrapolated to no smearing, with no zero-point, thermal or entropy terms and no spin–orbit coupling. They hold for this slab and coverage, and the slab's size wasn't varied for this case.", "These are differences between minima. No barrier was calculated, nor any decomposition of the ligands, and each gas is the one written molecule, though some would condense or form larger ones.", "A conversion counts from the free reagent and the bare surface, so it includes the binding of all that stays. The merely adsorbed reagent may lie far lower, so a negative value doesn't show that the oxide is etched."], "doubts": ["r²SCAN+rVV10 makes CuO's cell 10% shorter along a and 14% longer along b than measured (Crystallography Open Database, 7212242), and the slab has that lattice."], "values": [{"quantity": "energy of the conversion", "definition": "[the starting surface] + BF₃ → [the surface with 1 B in place of its Cu atom, and 1 F adsorbed] + CuF₂", "eV": {"r²SCAN+rVV10": 2.74, "HSE06-D3(BJ)": 2.29, "rev-vdW-DF2": 3.15, "RPBE": 2.58}, "agreement": "The 3 methods with dispersion agree on the sign, and span 0.86 eV, or 31% of r²SCAN+rVV10's value. RPBE, without dispersion, has the same sign as r²SCAN+rVV10."}], "notes": ["In RPBE and rev-vdW-DF2 a slab has next to no gap where r²SCAN+rVV10 gives it one, so those values are less sure.", "rev-vdW-DF2's values are less sure, since the program warned of the starting surface, the surface with 1 B in place of its Cu atom, and 1 F adsorbed and CuF₂ (changed order, unconfirmed state, lower energy magnetic state, fractionally occupied shell).", "In rev-vdW-DF2 the atoms' moments differ much from r²SCAN+rVV10's in the starting surface and the surface with 1 B in place of its Cu atom, and 1 F adsorbed.", "RPBE's values are less sure, since the program warned of the starting surface, the surface with 1 B in place of its Cu atom, and 1 F adsorbed and CuF₂ (changed order, lower energy magnetic state, unconfirmed state, changed orbitals).", "In RPBE the atoms' moments differ much from r²SCAN+rVV10's in the starting surface and the surface with 1 B in place of its Cu atom, and 1 F adsorbed."], "states": {"about": "All of these are r²SCAN+rVV10's, unless a key names another method. An atom's number is its place in the cell, and a bonded neighbour is any atom within about 1.3 times the sum of the covalent radii. Atoms' moments are Hirshfeld's. A slab's gap and edges are those of the whole thin slab at its k-points, surface states and underside included, so they aren't the material's own. Those points omit Γ, so they can overstate even the slab's gap, and serve only to compare states. Where a molecule has no bound empty level, its LUMO is a state of its box. The dipole is the whole cell's, and is positive where its positive end is on top. Numbers differ from state to state. Positions are those of the reacting atom, its ligands and their bonded neighbours, or of the atoms around a vacancy, with the vacuum along +z.", "each": [{"state": "the starting surface", "formula": "Cu₆₄O₆₄", "bonded_neighbours_Å": {"Cu60": "O120 1.81, O112 1.90, O100 1.93"}, "bonds_that_tie_it_to_the_surface_Å": {"Cu60": [1.81, 1.9, 1.93]}, "bader_charges_e": {"Cu60": 0.99}, "moments_muB": {"cell": 0.0, "Cu60": 0.51, "sizes on the other Cu": "0.51 to 0.57"}, "gap_eV": {"r²SCAN+rVV10": 0.4, "HSE06-D3(BJ)": 2.13}, "band_edges_from_the_vacuum_eV": {"r²SCAN+rVV10": {"highest_filled": -5.41, "lowest_empty": -5.01}, "HSE06-D3(BJ)": {"highest_filled": -6.24, "lowest_empty": -4.11}}, "dipole_e_Å": 0.0}, {"state": "BF₃", "formula": "BF₃", "bonded_neighbours_Å": {"B1": "F3 1.31, F2 1.31, F4 1.31"}, "bader_charges_e": {"B1": 2.51, "F4": -0.84}}, {"state": "the surface with 1 B in place of its Cu atom, and 1 F adsorbed", "formula": "Cu₆₃BO₆₄F", "other_starts_relaxed_by_dft_lie_higher_by_eV": [0.05, 0.06, 0.35, 0.45], "bonded_neighbours_Å": {"B128": "O119 1.36, O111 1.39, O99 1.44"}, "bonds_that_tie_it_to_the_surface_Å": {"B128": [1.36, 1.39, 1.44]}, "ligands'_bonds_to_metal_atoms_Å": ["F: F129–Cu54 1.96, F129–Cu58 1.93"], "bader_charges_e": {"B128": 2.39, "F129": -0.7}, "moments_muB": {"cell": -1.0, "B128": -0.01, "sizes on the other Cu": "0.50 to 0.59"}, "gap_eV": {"r²SCAN+rVV10": 0.35, "HSE06-D3(BJ)": 1.94}, "band_edges_from_the_vacuum_eV": {"r²SCAN+rVV10": {"highest_filled": -5.74, "lowest_empty": -5.39}, "HSE06-D3(BJ)": {"highest_filled": -6.57, "lowest_empty": -4.63}}, "dipole_e_Å": -0.29}, {"state": "CuF₂", "formula": "CuF₂", "bonded_neighbours_Å": {"Cu1": "F3 1.70, F2 1.70"}, "bader_charges_e": {"Cu1": 1.2, "F2": -0.6, "F3": -0.6}, "moments_muB": {"molecule": 1.0, "Cu1": 0.65, "F2": 0.18, "F3": 0.18}, "homo_lumo_gap_eV": {"r²SCAN+rVV10": 0.78, "HSE06-D3(BJ)": 3.47}}]}, "run_times": ["r²SCAN+rVV10 relaxation in our DFT code, with the learned potential PET-MAD choosing the steps, 6 runs (128 to 129 atoms): 198 to 1,109 s each on 32 vCPUs (AMD EPYC, Intel Xeon).", "r²SCAN+rVV10 single point in our DFT code, with a search for lower electronic states, 6 runs (128 to 129 atoms): 421 to 2,132 s each on 32 vCPUs (AMD EPYC).", "search for low forms with the learned potential PET-MAD and D3(BJ), 4 runs (129 atoms): 1,378 to 3,234 s each on 16 vCPUs (AMD EPYC, Intel Xeon).", "search for low forms with the learned potential PET-MAD and D3(BJ) (128 atoms): 2,122 s on 32 vCPUs (AMD EPYC).", "rev-vdW-DF2 single point in our DFT code, with a search for lower electronic states, 2 runs (128 to 129 atoms): 1,757 to 4,181 s each on 32 vCPUs (AMD EPYC).", "RPBE single point in our DFT code, with a search for lower electronic states, 2 runs (128 to 129 atoms): 2,203 to 3,602 s each on 32 vCPUs (AMD EPYC, Intel Xeon).", "HSE06-D3(BJ) single point in our DFT code, with a search for lower electronic states, 2 runs (128 to 129 atoms): 48 to 51 s each on one H100.", "search for a molecule's low forms with the learned potential OrbMol-v2, 2 runs (3 to 4 atoms): 14 to 19 s each on 8 vCPUs (AMD EPYC).", "r²SCAN+rVV10 relaxation of a molecule in our DFT code, with the learned potential OrbMol-v2 choosing the steps, 2 runs (3 to 4 atoms): 15 to 434 s each on 16 vCPUs (AMD EPYC).", "r²SCAN+rVV10 single point of a molecule in our DFT code, with a search for lower electronic states, 2 runs (3 to 4 atoms): 28 to 228 s each on 8 vCPUs (AMD EPYC).", "rev-vdW-DF2 single point of a molecule in our DFT code, with a search for lower electronic states, 2 runs (3 to 4 atoms): 20 to 203 s each on 8 vCPUs (AMD EPYC).", "RPBE single point of a molecule in our DFT code, with a search for lower electronic states, 2 runs (3 to 4 atoms): 10 to 117 s each on 8 vCPUs (AMD EPYC).", "HSE06-D3(BJ) single point of a molecule in our DFT code, with a search for lower electronic states (4 atoms): 23 s on 8 vCPUs (AMD EPYC).", "ωB97M-V single point of a molecule in our DFT code, with a search for lower electronic states (4 atoms): 79 s on 8 vCPUs (AMD EPYC).", "anneals by molecular dynamics, and relaxations with a learned potential, and not DFT (129 atoms): 67 s on one shared H100.", "HSE06-D3(BJ) single point of a molecule in our DFT code, with a search for lower electronic states (3 atoms): 17 s on one H200.", "ωB97M-V single point of a molecule in our DFT code, with a search for lower electronic states (3 atoms): 20 s on one H200."]}